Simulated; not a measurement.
{"formula": "CH3NdO7S", "space_group": "P4_3", "property": "refractive index and optical absorption", "method": {"name": "r²SCAN+rVV10 by independent particles, moved to HSE06's gap, without excitons, local fields, phonons or spin–orbit coupling", "program": "our DFT code", "known_error": "We have no test with 4f electrons held in the core, and in our tests on 54 other crystals with direct gaps over 1.2 eV, it missed the refractive index measured below the gap by 3% on average."}, "notes": ["The 4f electrons of Nd are held in the core, so every transition from or to them is missing, and the real crystal can absorb light below these onsets.", "The onsets share the error of HSE06's gap. In our tests on 19 crystals other than halides to which it gave over 6 eV, HSE06 missed the measured gap, mostly an edge of absorption, by 0.65 eV on average, and was usually too narrow.", "The remaining notes are on the crystal's structure and ground state.", "Nd is calculated as trivalent, with its 4f electrons held in the core, so their moment and levels are left out. Its PAW file is pslibrary's, regenerated with an added f projector that was set by agreement with VASP.", "The gap in r²SCAN+rVV10 is usually too narrow, but the 4f levels that are left out, above all Pr's and Tb's, can really lie inside a wide gap, and make the real one narrower still."], "values": {"refractive_index_at_long_wavelengths": 1.66, "electronic_permittivity": 2.75, "refractive_index_at_589_nm": 1.67, "refractive_index_at_589_nm_by_polarisation": {"across c": 1.68, "along c": 1.66}, "birefringence_at_long_wavelengths": 0.021, "birefringence_at_589_nm": 0.023, "abbe_number": 67, "onset_of_direct_absorption_at_1_per_μm_eV": 6.67, "onset_above_band_gap_eV": 0.23, "onset_of_direct_absorption_at_10_per_μm_eV": 7.46, "direct_absorption_at_589_nm_per_μm": 0, "efficiency_of_an_ideal_solar_cell_0.5_μm_thick_by_direct_absorption_percent": 0.0}, "structure": {"cell": {"a": 6.879, "c": 11.581}, "sites": [["Nd", "4a", 0.1106, 0.3566, 0], ["H", "4a", 0.0077, 0.8401, 0.9567], ["H", "4a", 0.1697, 0.5958, 0.7742], ["H", "4a", 0.373, 0.5369, 0.82], ["C", "4a", 0.0954, 0.8476, 0.0356], ["S", "4a", 0.2538, 0.3852, 0.3105], ["O", "4a", 0.0126, 0.8533, 0.3235], ["O", "4a", 0.1316, 0.3338, 0.2105], ["O", "4a", 0.1337, 0.4645, 0.4037], ["O", "4a", 0.1403, 0.6938, 0.0875], ["O", "4a", 0.2087, 0.6485, 0.6033], ["O", "4a", 0.2393, 0.5631, 0.8446], ["O", "4a", 0.3989, 0.5353, 0.2762]], "relaxed_in": "r²SCAN+rVV10", "starting_structure": "a measured one from the Crystallography Open Database"}, "ground_state": {"method": "r²SCAN+rVV10", "program": "our DFT code", "energy_above_hull_meV_per_atom": 34, "magnetic_order_without_4f_moments": "none"}, "notes_on_the_results": {"notes": ["Every transition is moved up by 1.37 eV, which makes the least direct gap 6.45 eV, as in HSE06. That is also its band gap, to within 0.02 eV.", "The transition across r²SCAN+rVV10's least direct gap, at M, is forbidden or nearly so: its Kane energy 2|p|²/m is under 0.01 eV. The first transition at that point whose mean Kane energy is 1 eV or more lies 1.52 eV higher.", "Some polarisation reaches 1 per μm at 6.65 eV, and at 6.92 eV all of them do, a spread of 0.27 eV. By axis, it is first reached at 6.65 eV across c and 6.92 eV along c. In between, the strongest absorption falls back to 1.5 per μm, at 6.74 eV.", "Up to 13 eV, the mean ε₂, smoothed by 0.1 eV, has peaks of 1.8 at 8.3 eV and 3.5 at 11.6 eV."]}, "run_times": {"this_property": ["Our DFT code, HSE06 single point with band energies (52 atoms, 18 k-points, bands at 4 k-points): 5.8 min on 16 vCPUs (AMD EPYC).", "Our DFT code, r²SCAN+rVV10 single point with independent-particle optics (52 atoms, 36 k-points, 18-point k-mesh for the optics, 282 bands, k·p interpolation between the k-points): 44 s on 16 vCPUs (AMD EPYC).", "Our DFT code, r²SCAN+rVV10 single point with independent-particle optics (52 atoms, 36 k-points, 1 k-point for the optics, 107 empty bands): 35 s on 16 vCPUs (AMD EPYC).", "Together these used 1.9 vCPU-hours."]}}